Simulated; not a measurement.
{"formula": "NdRh3B2", "space_group": "P6/mmm", "property": "Bader charges", "method": {"name": "r²SCAN, with Bader's analysis of the density", "program": "our DFT code", "known_error": "In our tests on ten compounds of lanthanides with 4f in the core, our DFT code's charge on the lanthanide was 0.03 to 0.08 e higher than VASP's, and no other element's differed by more."}, "notes": ["A Bader charge is not an oxidation state: in a salt it's usually smaller, and in an alloy it also counts how the atoms share the space.", "Our own script averages the atoms' charges, and gives any maximum of the density on a bond between two like atoms of a non-metal or metalloid to those atoms.", "Electrons between the atoms, as in an electride, count as an atom's unless the density has a maximum there.", "The remaining notes are on the crystal's structure and ground state.", "Nd is calculated as trivalent, with its 4f electrons held in the core, so their moment and levels are left out. Its PAW file is pslibrary's, regenerated with an added f projector that was set by agreement with VASP."], "values": {"mean_charges_e": {"Nd": 1.56, "Rh": -0.44, "B": -0.12}, "mean_basin_volumes_Å3": {"Nd": 17.1, "Rh": 15.8, "B": 8.1}}, "structure": {"cell": {"a": 5.458, "c": 3.124}, "sites": [["Nd", "1a", 0, 0, 0], ["Rh", "3g", 0.5, 0, 0.5], ["B", "2c", "1/3", "2/3", 0]], "relaxed_in": "r²SCAN", "starting_structure": "a measured one from the Crystallography Open Database"}, "ground_state": {"method": "r²SCAN", "program": "our DFT code", "energy_above_hull_meV_per_atom": 13, "magnetic_order_without_4f_moments": "none"}, "run_times": {"this_property": ["Our DFT code, r²SCAN single point with Bader charges (6 atoms, 1,296 k-points): 24 s on 4 vCPUs (AMD EPYC)."]}}